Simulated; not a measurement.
{"formula": "Ag2CoSn3Se8", "space_group": "R-3m", "property": "Bader charges", "method": {"name": "r²SCAN, with Bader's analysis of the density", "program": "our DFT code", "known_error": "In our tests on over 100 crystals, our DFT code's and VASP's mean charges of an element differed by 0.01 e in the median, and by about 0.3 e at most, in perchlorates, where our DFT code's match a calculation with all the electrons."}, "notes": ["Sites are numbered by element in the order of the structure's list, and are given only where an element's atoms differ by 0.05 e or more.", "A Bader charge is not an oxidation state: in a salt it's usually smaller, and in an alloy it also counts how the atoms share the space.", "Our own script averages the atoms' charges, and gives any maximum of the density on a bond between two like atoms of a non-metal or metalloid to those atoms.", "Electrons between the atoms, as in an electride, count as an atom's unless the density has a maximum there.", "The values leave out spin–orbit coupling.", "The remaining notes are on the crystal's structure and ground state.", "Without a U, r²SCAN can turn an insulating sulfide or selenide with moments into a metal, as r²SCAN did GaV₄S₈ in our tests, though most such metals had no gap in HSE06 either.", "r²SCAN can give a metal moments that are too large, or that the real one lacks, and can choose the wrong order."], "structure": {"cell": {"a": 7.914, "c": 18.895}, "sites": [["Ag", "6c", 0, 0, 0.3912], ["Co", "3a", 0, 0, 0], ["Sn", "9d", 0.5, 0, 0.5], ["Se", "6c", 0, 0, 0.2483], ["Se", "18h", 0.1468, 0.8532, 0.0796]], "relaxed_in": "r²SCAN", "starting_structure": "a calculated one, made by putting other elements into a structure from the Materials Project or the Crystallography Open Database and relaxing it with the learned potential PET-OMat"}, "values": {"mean_charges_e": {"Ag": 0.34, "Co": 0.68, "Sn": 1.33, "Se": -0.67}, "charges_of_unlike_sites_e": {"Se1": -0.75, "Se2": -0.64}, "mean_basin_volumes_Å3": {"Ag": 23.7, "Co": 11.6, "Sn": 17.7, "Se": 28.7}}, "ground_state": {"method": "r²SCAN", "program": "our DFT code", "energy_above_hull_meV_per_atom": 4, "magnetic_order": "ferromagnetic"}, "run_times": {"this_property": ["Our DFT code, r²SCAN single point with Bader charges (14 atoms, 400 k-points, spin-polarised): 1.7 min on 16 vCPUs (Intel Xeon)."]}}